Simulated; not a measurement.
{"formula": "Y2Rh3PdGa4", "space_group": "P-4m2", "property": "optical response and colour of a metal", "method": {"name": "r²SCAN", "program": "dft", "known_error": "In our tests on 21 metals, its reflectance near 633 nm missed the measured one by 4 percentage points in the median, but by 19 to 28 in copper, TiN and AuAl₂, and in an earlier test by 38 in VN."}, "notes": ["The spectrum is that of independent particles, without local fields or spin–orbit coupling. The free electrons' damping isn't calculated, but taken as 0.1 eV. The transitions between bands are smeared by 0.1 eV, and their lifetimes, which would smooth peaks and dips, are left out.", "A reflectance is a flat surface's at normal incidence, and the colour is that of its mirror reflection in daylight. They and ε are means over polarisations. The film is free-standing and has that mean ε, and the sunlight is AM1.5G. The sphere is far smaller than the wavelength, and a value for a range is a mean over photon energy. The dip is the lowest clear local minimum from 390 to 750 nm, and its place is only rough.", "The lowest plasmon is taken as the first energy at which ε₁ rises through zero with an ε₂ under 2, or under 5 if that zero is sharp. The strongest peak of energy loss can lie far higher. Over 8 eV ε₁ often grazes zero, so the plasmon can be many eV wide, and another zero could have counted. Its energy hasn't been tested against measurement."], "values": {"unscreened_plasma_energy_of_free_electrons_eV": 4.46, "least_unscreened_plasma_energy_over_polarisations_eV": 3.51, "polarisation_of_plasmon_and_onset": "across c", "lowest_plasmon_eV": 13.69, "interband_onset_eV": null, "reflectance_percent": {"450 nm": 54, "550 nm": 51, "633 nm": 55, "650 nm": 57}, "permittivity_at_633_nm": {"ε1": -4.3, "ε2": 13}, "dip_in_reflectance": {"wavelength_nm": 570, "reflectance_percent": 50}, "interband_ε2": {"0.5 eV": 98, "0.75 eV": 55, "1 eV": 38, "1.25 eV": 26, "1.5 eV": 19, "2 eV": 13, "3 eV": 9.8, "5 eV": 5.9}, "plasmonic_quality_−ε1/ε2_at_633_nm": 0.33, "colour_CIELAB": {"L*": 77, "a*": 0, "b*": -2, "C*": 2}, "sunlight_absorbed_by_an_opaque_piece_percent": 36, "daylight_through_a_10_nm_film_percent": 30, "width_of_hyperbolic_range_eV": 0.0, "absorption_of_a_small_sphere_in_water_um2_per_um3": {"400 to 700 nm": 21, "700 to 1350 nm": 5.3}, "mean_interband_ε2_from_800_to_2500_nm": 43}, "structure": {"cell": {"a": 4.169, "c": 10.241}, "sites": [["Y", "2g", 0, 0.5, 0.2493], ["Rh", "1a", 0, 0, 0], ["Rh", "2g", 0, 0.5, 0.6322], ["Pd", "1b", 0.5, 0.5, 0], ["Ga", "1c", 0.5, 0.5, 0.5], ["Ga", "1d", 0, 0, 0.5], ["Ga", "2g", 0, 0.5, 0.8691]], "relaxed_in": "r²SCAN", "starting_structure": "a calculated one from the Alexandria database"}, "ground_state": {"method": "r²SCAN", "program": "dft", "energy_above_hull_meV_per_atom": 23, "magnetic_order": "none"}, "notes_on_the_results": {"notes": ["The free electrons' plasma energy is 4.46 eV (4.9 across c and 3.5 along c). The plasmon is given for light polarised across c, where the crystal conducts best. That polarisation's ε₁ first rises through zero at 4.02 eV, but with an ε₂ of 6.2 that is too damped to count as a plasmon. The lowest zero that is sharp, or has little loss, is the plasmon at 13.69 eV.", "For light polarised across c, the ε₂ of the transitions between bands is already over 1 at 0.3 eV, the lowest energy that is looked at, so no onset is given. A clear window, in which it stays under 1 just above the plasmon, is looked for only where the plasmon lies under 5 eV.", "The absorption of a small sphere of it in water has no strong, clear peak between 0.5 and 5 eV, but rises to 65 μm² per μm³ by 5 eV. The sphere's plasmon needs ε₁ near −3.5 and a small ε₂.", "From 6.04 eV to 7.55 eV, ε₁ is negative for one polarisation and positive for another, and that is the widest of several such stretches. But to count as hyperbolic it has to be larger in size than ε₂ in both, and no such range is 0.05 eV wide. Within that stretch it comes nearest at 6.60 eV, where ε is 1.2 + 5.8i across c and −1.2 + 5.8i along c."]}, "run_times": {"this_property": ["r²SCAN single point with independent-particle optics (10 atoms, 384 k-points, 192-point k-mesh for the optics, 159 bands, k·p interpolation between the k-points): 2.0 min on 4 vCPUs (AMD EPYC)."]}}